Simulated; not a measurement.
{"formula": "Co4RhIr", "space_group": "F-43m", "property": "relaxed structure and formation energy", "method": {"name": "r²SCAN", "program": "dft", "known_error": "On magnetic metals in our tests, it missed measured formation enthalpies by 0.08 eV per atom and volumes by 2% on average. Its competing phases and elements may have used any of our builds. Put on one zero, their energies agreed within 0.13 meV per atom in nine of ten, but about one magnetic run in fifty ended in another state."}, "notes": ["A learned potential took the relaxation's first steps, and DFT finished it. No distortion of lower symmetry was looked for, except any that an order of spins or orbitals brings, so the crystal may be unstable against one.", "The values with spin–orbit coupling rest on a further run, with no atom moved and the spins started along c. All the others leave it out.", "The hull is built from a list of measured and predicted phases of these elements, in the same method. Most of those were relaxed by a learned potential and then loosely by DFT, which in a few left the potential's cell as it was.", "In our tests the cohesive energies of 22 transition metals missed by 0.4 eV per atom on average, and a compound carries its elements' errors in proportion.", "The states at the Fermi level are averaged over about 0.1 eV.", "The formation energy is relative to ferromagnetic fcc Co (lower in r²SCAN than its usual form), fcc Rh and fcc Ir.", "Our list of phases has no other structure of this formula, so none was compared.", "r²SCAN puts the magnetic metals Cr, Fe and Co too low in energy beside many of their compounds, so one that has been made can seem unstable, most of all where that element is among its competing phases. In our tests, the formation energies of CoSb, Co₂P, Zr₂Co, HfCo₂, FeGe, FeSi and Cr₃Si lay about 0.1 to 0.2 eV per atom above measured ones, but those of Pt's alloys with Cr or Fe (CrPt₃, FePt, FePt₃ and Fe₃Pt) lay about as far below.", "The magnetic orders were compared without spin–orbit coupling, which is strong on Rh and Ir, and can change which is lowest.", "r²SCAN can give a metal moments that are too large, or that the real one lacks, and can choose the wrong order."], "values": {"formation_energy_eV_per_atom": -0.011, "energy_above_hull_meV_per_atom": 1, "cohesive_energy_eV_per_atom": 5.26, "band_gap_eV": 0.0, "states_at_fermi_level_per_eV_per_atom": 0.61, "unenhanced_sommerfeld_coefficient_mJ_per_K2_per_mol_of_atoms": 1.44, "density_g_per_cm3": 12.22, "volume_Å3_per_atom": 12.02, "magnetic_order": "ferromagnetic", "kind_of_order_is_decided_in_this_method": true, "net_moment_μB_per_formula_unit": 9.67, "formation_energy_with_spin_orbit_eV_per_atom": -0.01, "band_gap_with_spin_orbit_eV": 0.0, "states_at_fermi_level_with_spin_orbit_per_eV_per_atom": 0.66, "dimensions_of_bonding": 3, "is_polar": false, "nearest_neighbours_Å": {"Co–Co": 2.33, "Co–Ir": 2.74, "Co–Rh": 2.74}, "neighbours": {"Co": "6 Co (3 at 2.33 and 3 at 2.34 Å), 3 Ir at 2.74 Å and 3 Rh at 2.74 Å [icosahedron]", "Rh": "12 Co at 2.74 Å and 4 Ir at 2.86 Å", "Ir": "12 Co at 2.74 Å and 4 Rh at 2.86 Å"}, "lowest_mixture_of_other_formulas": [{"formula": "Co", "share_of_atoms": 0.569}, {"formula": "RhIr2", "space_group": "Immm", "share_of_atoms": 0.25, "formation_energy_eV_per_atom": -0.027, "structure_is_from": "Alexandria"}, {"formula": "Co7Rh6", "space_group": "R-3m", "share_of_atoms": 0.181, "formation_energy_eV_per_atom": -0.029, "structure_is_from": "our own calculations"}], "energy_above_that_mixture_meV_per_atom": 1}, "structure": {"cell": {"a": 6.608}, "sites": [["Co", "16e", 0.6248, 0.6248, 0.6248], ["Rh", "4a", 0, 0, 0], ["Ir", "4c", 0.25, 0.25, 0.25]], "relaxed_in": "r²SCAN", "before_relaxation": {"source": "a calculated one from the Alexandria database", "space_group": "F-43m", "cell": {"a": 6.653}, "sites": [["Co", "16e", 0.625, 0.625, 0.625], ["Rh", "4a", 0, 0, 0], ["Ir", "4c", 0.25, 0.25, 0.25]]}}, "run_times": {"relaxation_and_ground_state": ["The learned potential PET-OMat, first guess at the structure, which DFT may not use (6 atoms): 7 s on 4 vCPUs (Intel Xeon).", "r²SCAN single point, 11 runs: from 6 s (6 atoms, 432 k-points, light settings) to 40 s (12 atoms, 216 k-points, spin-polarised, light settings) on 4 vCPUs (Intel Xeon), summing to 4.0 min.", "r²SCAN single point, 3 runs (12 atoms, spin-polarised): from 15 s (216 k-points, light settings) to 33 s (640 k-points) on 16 vCPUs (Intel Xeon), summing to 80 s.", "r²SCAN relaxation (6 atoms, 8×8×8 k-mesh, spin-polarised, 4 steps): 18 s on 4 vCPUs (Intel Xeon).", "r²SCAN relaxation, 2 runs (spin-polarised, 6 steps): 24 s (6 atoms, 8×8×8 k-mesh) and 36 s (12 atoms, 256 k-points) on 16 vCPUs (Intel Xeon).", "r²SCAN single point with band energies (6 atoms, 11×11×11 k-mesh, bands at 108 k-points, spin-polarised): 33 s on 4 vCPUs (Intel Xeon).", "r²SCAN single point with density of states (6 atoms, 6×6×6 k-mesh, 12×12×12 k-mesh for the density of states, spin-polarised): 18 s on 4 vCPUs (Intel Xeon).", "r²SCAN+SOC single point with density of states (6 atoms, 6×6×6 k-mesh, 12×12×12 k-mesh for the density of states): 28 s on 16 vCPUs (Intel Xeon).", "Together these used 66 vCPU-minutes."]}}